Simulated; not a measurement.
{"formula": "K2PtNpO6", "space_group": "I4/mmm", "property": "electric field gradients and quadrupole couplings", "method": {"name": "r²SCAN", "program": "dft", "known_error": "In our tests on 74 crystals, none a known magnet or with a U, 83 quadrupole couplings lay typically 10% from the measured ones, but small ones can be far off, and in four salts with nearly degenerate d orbitals Fe's Mössbauer splittings were mostly 1.6 to 3 times too large."}, "notes": ["The gradients are for atoms at rest. Vzz is the tensor's principal value of largest size. A coupling is the size of eQVzz/h, for the isotope's tabulated quadrupole moment Q (Stone, IAEA, INDC(NDS)-0833, 2021). A site's number counts its element's sites in the structure's order.", "Spin–orbit coupling is left out, which can move the gradients at and beside Pt and Np. In our tests it moved some heavy elements' by next to nothing, and Bi's in Bi₂Se₃ by over half.", "The gradients are those of the magnetic state, whose order, uneven filling of the orbitals or slight distortion can give a site a gradient or an asymmetry that the structure's symmetry forbids. Where it makes a site's atoms differ, the largest is given. An NQR line leaves out the hyperfine field of that order, which would split it.", "The remaining notes are on the crystal's structure and ground state.", "A partly filled 5f shell has several states in r²SCAN, and a calculation can end in one that is up to 0.1 eV per atom above the lowest, with another gap and another ranking of the magnetic orders.", "The ground state's moments on neptunium are the spins alone, without the orbital moments that spin–orbit coupling brings. The real moments on neptunium, and their order, may be quite different, or they may vanish.", "r²SCAN puts the filled 5f levels of neptunium too high and the empty ones too low, which can close a gap, and then makes its magnetic order unreliable.", "Without a U, r²SCAN can turn an insulating oxide or halide with moments into a metal.", "The magnetic orders were compared without spin–orbit coupling, which is strong on Pt, and can change which is lowest.", "r²SCAN can give a metal moments that are too large, or that the real one lacks, and can choose the wrong order."], "caution": "Some of these results are doubtful; see the notes after them.", "values": {"sites": {"K": {"Vzz_1e21_V_per_m2": -0.02}, "Pt": {"Vzz_1e21_V_per_m2": null}, "Np": {"Vzz_1e21_V_per_m2": null}, "O1": {"Vzz_1e21_V_per_m2": 3.36, "asymmetry": 0.0, "isotope": "17O", "quadrupole_coupling_size_MHz": 2.08, "highest_NQR_line_MHz": 0.623}, "O2": {"Vzz_1e21_V_per_m2": 6.71, "asymmetry": 0.65, "isotope": "17O", "quadrupole_coupling_size_MHz": 4.16, "highest_NQR_line_MHz": 1.17}}}, "structure": {"cell": {"a": 5.713, "c": 9.814}, "sites": [["K", "4d", 0, 0.5, 0.25], ["Pt", "2a", 0, 0, 0], ["Np", "2b", 0, 0, 0.5], ["O", "4e", 0, 0, 0.3116], ["O", "8h", 0.2374, 0.2374, 0]], "relaxed_in": "r²SCAN", "starting_structure": "a calculated one from the Alexandria database"}, "ground_state": {"method": "r²SCAN", "program": "dft", "energy_above_hull_meV_per_atom": 115, "magnetic_order": "ferrimagnetic"}, "notes_on_the_results": {"notes": ["In 10²¹ V/m², Vzz comes out as +24.1 (asymmetry 0.00) at Pt. That isn't given as a value, since it's what is left of large parts that cancel, on which our codes have disagreed.", "In 10²¹ V/m², Vzz comes out as +108 (asymmetry 0.00) at Np. That isn't given as a value, since the f shell may be partly filled, and this calculation can't be relied on for which of its orbitals are filled.", "At O1 and O2, a coarser mesh of k-points may change the gradient by up to a quarter, or by 0.04 × 10²¹ V/m² where it is small.", "At K the asymmetry comes out as 0.00, with Vzz along c, and 39K's coupling and highest NQR line as 0.026 and 0.013 MHz. Only Vzz is given as a value, and it shows only that the gradient is near zero, since in a metal so small a one may be mostly the k-mesh's noise.", "The remaining notes are on the crystal's structure and ground state.", "Spin–orbit coupling takes the ground state's largest spin moment from 0.48 to 0.32 μB."]}, "run_times": {"this_property": ["r²SCAN single point with electric field gradients, 2 runs (10 atoms, spin-polarised): 26 s (1,152 k-points) and 59 s (2,400 k-points) on 16 vCPUs (Intel Xeon)."]}}